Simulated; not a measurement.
{"formula": "LaMoO4F", "space_group": "C2/m", "property": "surface energy and band edges", "of": {"face": "(1 1 0)", "termination": "F, with O at 0.62 Å beneath it as cut"}, "method": {"name": "r²SCAN on a slab, with HSE06 for the band edges that are marked so", "program": "dft", "known_error": "In our tests on ten faces, ionisation energies were on average 0.4 eV off in HSE06 and 0.8 in r²SCAN, and up to 1.1 and 1.7 too low (MgO), and seven faces' affinities 0.3 and 0.4 eV off on average, and up to 0.9 and 1.2; the surface energy is untested."}, "notes": ["The cut parts a slightly buckled plane of atoms, and a face that ends in the whole plane can have very different values.", "The cut breaks 4.6 La–F (2.36 Å) and 4.6 La–O (2.47 Å) bonds per nm², for the two new faces together.", "The slab is bare and stoichiometric. A learned potential (PET-OMat) chose its cut and starting positions, from which r²SCAN relaxed it, with its middle held. A reconstruction may have been missed.", "The remaining notes are on the crystal's structure and ground state.", "In a wide-gap oxide of Ti, V, Nb, Ta, Mo or W, the gap in r²SCAN is typically 0 to 15% below the measured edge of absorption, by our tests."], "caution": "Some of these results are doubtful; see the notes after them.", "structure": {"cell": {"a": 9.975, "b": 7.667, "c": 7.151, "beta": 107.74}, "sites": [["La", "4i", 0.2054, 0, 0.1101], ["Mo", "4i", 0.3501, 0, 0.7249], ["O", "4i", 0.2674, 0, 0.4719], ["O", "4i", 0.4671, 0, 0.2251], ["O", "8j", 0.2033, 0.3195, 0.157], ["F", "4i", 0.013, 0, 0.8248]], "relaxed_in": "r²SCAN", "starting_structure": "a calculated one from the Alexandria database", "slab": {"atoms": 42, "thickness_A": 17.9, "surface_cell": {"a": 6.29, "b": 7.15, "gamma": 104.0}}}, "values": {"surface_energy_J_per_m2": 0.52, "ionisation_energy_eV": 8.75, "electron_affinity_eV": 4.51, "ionisation_energy_hse06_eV": 9.59, "electron_affinity_hse06_eV": 4.27, "gap_at_face_eV": 4.24, "tensile_surface_stress_averaged_over_directions_N_per_m": 0.1, "outer_atoms_move_out_from_slab_middle_A": {"F": 0.32}}, "ground_state": {"method": "r²SCAN", "program": "dft", "energy_above_hull_meV_per_atom": 29, "magnetic_order": "none"}, "notes_on_the_results": {"notes": ["Relaxing moves F atoms by up to 1.4 Å, so the values are of a face that has rearranged, and may no longer end as it was cut.", "Another cut of this face gives 0.6 J/m².", "The remaining notes are on the crystal's structure and ground state.", "Another structure of this formula, one built by analogy with a form of SmMoO₄F, in space group P2_1/c, lies 19 meV per atom below the crystal."]}, "run_times": {"this_property": ["The learned potential PET-OMat, first guess at the structure, which DFT may not use (14 atoms): 12 s on 4 vCPUs (AMD EPYC).", "The learned potential PET-OMat, screening and relaxations of candidate slabs, 3 runs (at most 128 atoms): from 2.1 min (1 face) to 6.8 min (13 faces) on 16 vCPUs, summing to 12 min.", "r²SCAN relaxation in a fixed cell, 8 runs (cell with vacuum): from 10 s (28 atoms, 9 k-points, 6 steps) to 73 s (70 atoms, 6 k-points, 10 steps) on 16 vCPUs, summing to 4.6 min.", "r²SCAN single point, 9 runs (cell with vacuum): from 8 s (28 atoms, 12 k-points) to 33 s (42 atoms, 16 k-points) on 16 vCPUs, summing to 2.5 min.", "r²SCAN single point, 6 runs: from 19 s (28 atoms, 4 k-points, cell with vacuum) to 23 s (14 atoms, 60 k-points) on 4 vCPUs (Intel Xeon), summing to 2.1 min.", "r²SCAN single point with band energies, 4 runs (cell with vacuum): from 20 s (42 atoms, 16 k-points, bands at 13 k-points) to 68 s (70 atoms, 12 k-points, bands at 20 k-points) on 16 vCPUs, summing to 2.8 min.", "r²SCAN single point with band energies, 2 runs (14 atoms, bands at 1 k-point): 14 s (3×3×3 k-mesh) and 15 s (30 k-points) on 4 vCPUs (Intel Xeon).", "HSE06 single point with band energies (14 atoms, 3×3×3 k-mesh, bands at 3 k-points): 13 s on 16 vCPUs (AMD EPYC).", "HSE06 single point, 4 runs (4 k-points, cell with vacuum): from 18 s (28 atoms) to 72 s (42 atoms) on 16 vCPUs, summing to 3.3 min.", "Together these used 7.0 vCPU-hours.", "These runs were for 4 cuts of its faces together."]}}